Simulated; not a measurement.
{"formula": "CaH2", "space_group": "P6_3/mmc", "property": "relaxed structure and formation energy", "method": {"name": "r²SCAN", "program": "dft", "known_error": "On compounds other than oxides and halides in our tests, it missed measured formation enthalpies by 0.06 eV per atom and volumes by 1.6% on average. Its competing phases and elements may have used any of our builds. Put on one zero, their energies agreed within 0.13 meV per atom in nine of ten, but about one magnetic run in fifty ended in another state."}, "notes": ["A learned potential took the relaxation's first steps, and DFT finished it. No distortion of lower symmetry was looked for, except any that an order of spins or orbitals brings, so the crystal may be unstable against one.", "The hull is built from a list of measured and predicted phases of these elements, in the same method. Most of those were relaxed by a learned potential and then loosely by DFT, which in a few left the potential's cell as it was.", "The formation energy leaves out zero-point energy, which matters with so much hydrogen.", "A label such as H1 counts that element's sites, in the structure's order.", "The formation energy is relative to fcc Ca and H₂ molecules.", "A real form can lie above another if it is made at high pressure or temperature. DFT can also misrank two forms, as r²SCAN puts rutile above anatase, and hcp Co above bcc.", "The gap in r²SCAN is typically 20 to 30% too narrow, by our tests."], "structure": {"cell": {"a": 3.798, "c": 5.334}, "sites": [["Ca", "2c", "1/3", "2/3", 0.25], ["H", "2a", 0, 0, 0], ["H", "2d", "1/3", "2/3", 0.75]], "relaxed_in": "r²SCAN", "before_relaxation": {"source": "a calculated one from the Materials Project", "space_group": "P6_3/mmc", "cell": {"a": 3.805, "c": 5.346}, "sites": [["Ca", "2c", "1/3", "2/3", 0.25], ["H", "2a", 0, 0, 0], ["H", "2d", "1/3", "2/3", 0.75]]}}, "values": {"formation_energy_eV_per_atom": -0.612, "energy_above_hull_meV_per_atom": 61, "cohesive_energy_eV_per_atom": 2.86, "band_gap_eV": 1.11, "gap_is_direct": false, "least_direct_gap_eV": 2.82, "density_g_per_cm3": 2.1, "volume_Å3_per_atom": 11.11, "magnetic_order": "none", "dimensions_of_bonding": 3, "is_polar": false, "nearest_neighbours_Å": {"Ca–H": 2.19}, "neighbours": {"Ca": "11 H (3 at 2.19, 6 at 2.57 and 2 at 2.67 Å)", "H1": "6 Ca at 2.57 Å", "H2": "5 Ca (3 at 2.19 and 2 at 2.67 Å)"}, "shortest_distances_of_other_pairs_Å": {"Ca–Ca": 3.45}, "lowest_mixture_of_other_formulas": [{"formula": "CaH", "space_group": "P4/nmm", "share_of_atoms": 0.667, "formation_energy_eV_per_atom": -0.483, "structure_is_from": "Alexandria"}, {"formula": "H2", "share_of_atoms": 0.333}], "energy_above_that_mixture_meV_per_atom": -290}, "measured": ["Measured on CaH2 (Pnma): cohesive energy 2.75 eV per atom.", "Measured on CaH2 (Pnma): density 1.9 g/cm³ (298 K).", "Measured on CaH2 (orthorhombic, Pnma): density 1.902 g/cm³.", "Measured on CaH2 (orthorhombic, Pnma): density 1.9 g/cm³ (calculated from unit cell).", "Measured on CaH2 (orthorhombic, Pnma): formation enthalpy -188.7 kJ/mol (298 K).", "Measured on CaH2 (orthorhombic, C29 type, Pnma): formation enthalpy -45.1 kcal/mol.", "Measured on CaH2 (Pnma): formation enthalpy -186 kJ/mol (298 K, standard heat of formation).", "Measured on CaH2 (Pnma): volume 11.98 Å³/atom (diffraction).", "Measured on CaH2 (Pnma): volume 12.25 Å³/atom (150 K, diffraction)."], "notes_on_the_results": {"notes": ["Through its 11 H, Ca shares faces with 12 Ca, and corners with 8 Ca.", "The crystal lies 61 meV per atom above another structure of this formula, a measured one (COD 4103660) in space group Pnma. That structure has a formation energy of −0.673 eV per atom and 11.8 Å³ per atom, and is listed with 12 atoms in its primitive cell. On its own mesh of k-points, that structure's gap is 3.6 eV in r²SCAN.", "The relaxed crystal is itself among the listed phases, one from the Materials Project, and the Materials Project or the COD lists a sample in its space group.", "No moments survive from a start with parallel spins.", "The band gap is indirect, from Γ to H. The least direct gap lies at a point near k = (0, 0, 0.17). Here k is in the reciprocal axes of the conventional cell."]}, "run_times": {"relaxation_and_ground_state": ["The learned potential PET-MAD, first guess at the structure, which DFT may not use (6 atoms): 15 s on 4 vCPUs (AMD EPYC).", "r²SCAN single point (6 atoms, 180 k-points, spin-polarised): 4 s on 4 vCPUs (AMD EPYC).", "r²SCAN relaxation, 2 runs (6 atoms): 5 s (180 k-points, 5 steps) and 7 s (700 k-points, 6 steps) on 4 vCPUs (AMD EPYC).", "r²SCAN single point with band energies, 3 runs (6 atoms, 180 k-points): from 3 s (bands at 18 k-points) to 4 s (bands at 101 k-points) on 4 vCPUs (AMD EPYC), summing to 10 s.", "Together these used 2.7 vCPU-minutes."]}}